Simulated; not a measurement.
{"formula": "Sr5Sb2OS", "space_group": "P4/mmm", "property": "band gap under pressure", "method": {"name": "r²SCAN+rVV10, from cells of slightly less and more volume with the shape and atoms relaxed, at 0 K", "program": "dft", "known_error": "In our tests of r²SCAN on nine mostly stiff crystals without moments, the gap's dE/d ln V was on average 1.0 eV from the measured one and its dE/dP 7 meV per GPa, though a soft crystal's error per GPa can be many times that."}, "notes": ["The slopes leave out spin–orbit coupling, which can change them.", "The remaining notes are on the crystal's structure and ground state.", "The gap in r²SCAN+rVV10 is typically 20 to 30% too narrow, by our tests.", "With spin–orbit coupling a gap in r²SCAN+rVV10 is usually too narrow, so it needn't be nearer the real one than the gap without."], "structure": {"cell": {"a": 4.852, "c": 11.596}, "sites": [["Sr", "1a", 0, 0, 0], ["Sr", "2e", 0, 0.5, 0.5], ["Sr", "2h", 0.5, 0.5, 0.2475], ["Sb", "2g", 0, 0, 0.2911], ["O", "1d", 0.5, 0.5, 0.5], ["S", "1c", 0.5, 0.5, 0]], "relaxed_in": "r²SCAN+rVV10", "starting_structure": "a calculated one from the Alexandria database"}, "values": {"gap_slope_with_pressure_meV_per_GPa": -42.0, "gap_slope_with_log_volume_eV": 1.95, "least_direct_gap_slope_with_log_volume_eV": 1.95, "hydrostatic_bulk_modulus_GPa": 46.3}, "ground_state": {"method": "r²SCAN+rVV10", "program": "dft", "energy_above_hull_meV_per_atom": 70, "band_gap_eV": 1.3, "band_gap_with_spin_orbit_eV": 1.11, "magnetic_order": "none"}, "notes_on_the_results": {"notes": ["With 2% less and more volume (steps of 0.02 in ln V), and the shape and atoms relaxed, the pressure changes by +0.97 and −0.89 GPa, which is a bulk modulus of 46.3 GPa. Each 1% of volume changes a by 0.34% and c by 0.32%.", "The r²SCAN+rVV10 gap changes by −40 meV when squeezed and by +38 meV when stretched, so dE/d ln V is 1.95 eV and dE/dP is −42.0 meV per GPa.", "The gap stays direct, so the least direct gap has nearly the same slope."]}, "run_times": {"this_property": ["r²SCAN+rVV10 relaxation in a fixed cell, 5 runs (9 atoms, 144 k-points): from 6 s (2 steps) to 10 s (4 steps) on 16 vCPUs (AMD EPYC), summing to 37 s.", "r²SCAN+rVV10 single point with band energies, 3 runs (9 atoms, 32 k-points, bands at 22 k-points): 8 to 10 s each on 4 vCPUs (AMD EPYC), summing to 26 s.", "Together these used 12 vCPU-minutes."]}}